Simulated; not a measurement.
{"material": "amorphous Sn₂₉In₂₈Zr₂₅Ga₁₈ oxide", "nominal_atomic_percent": {"Ga": 6.5, "In": 10.11, "O": 63.9, "Sn": 10.47, "Zr": 9.03}, "how_its_cells_were_made": "The learned potential PET-MAD-S 1.6 cooled 6 melts of about 99 atoms (starting temperature 3700 to 4200 K) at 82 to 260 K/ps, with its pressure corrected to DFT's, to 45% of their starting temperature, and then to 300 K in a few ps. VASP, in r²SCAN+rVV10 without spin, then relaxed each glass's atoms and volume at 0 K. Springs kept the hot anions from pairing. So fast a quench leaves more disorder than a real glass has, and the composition may really crystallise or unmix.", "cell": "Number 4 of 6. One cell's values scatter about the glass's.", "atoms_in_the_cell": {"Ga": 7, "In": 9, "O": 64, "Sn": 11, "Zr": 9}, "structure": {"method": "A learned potential's quench, last relaxed in r²SCAN+rVV10 by our DFT code.", "cubic_cell_side_angstrom": 10.828, "positions_angstrom": {"Ga": [[5.61, 10.04, 9.13], [1.6, 6.37, 7.55], [8.07, 6.41, 4.2], [7.76, 2.07, 7.09], [3.53, 8.28, 9.56], [1.74, 0.56, 8.08], [9.17, 6.75, 7.24]], "In": [[6.08, 3.57, 4.13], [5.61, 1.0, 1.99], [2.79, 0.51, 0.22], [8.6, 9.29, 2.53], [8.52, 0.51, 10.1], [2.84, 8.74, 6.21], [5.47, 2.37, 9.61], [0.33, 7.53, 4.5], [4.48, 4.67, 6.86]], "O": [[7.9, 8.16, 7.71], [8.9, 10.66, 5.55], [7.13, 9.74, 10.06], [3.66, 0.64, 4.65], [7.08, 5.22, 3.21], [4.37, 2.57, 3.12], [6.31, 5.76, 7.24], [4.04, 10.02, 10.05], [5.65, 9.8, 5.92], [6.88, 1.57, 0.19], [3.76, 2.58, 6.41], [4.29, 7.11, 0.07], [2.36, 7.96, 8.09], [0.83, 5.24, 1.11], [4.32, 4.62, 4.79], [1.39, 5.96, 9.59], [10.55, 5.36, 4.19], [1.17, 10.74, 9.75], [7.49, 7.78, 1.3], [6.35, 2.15, 5.85], [5.65, 0.82, 8.22], [4.96, 4.18, 8.84], [9.56, 10.12, 0.77], [2.05, 8.22, 10.83], [10.74, 5.56, 7.34], [6.57, 6.74, 10.02], [3.94, 10.61, 1.99], [1.24, 10.22, 1.58], [7.08, 2.36, 2.76], [9.13, 2.65, 5.95], [5.24, 7.38, 2.91], [8.47, 0.64, 8.05], [10.06, 7.42, 0.05], [8.75, 5.96, 9.02], [9.74, 9.27, 9.13], [4.09, 5.36, 2.07], [6.73, 10.21, 2.88], [0.11, 3.59, 9.44], [10.29, 8.07, 6.53], [3.16, 10.58, 7.19], [1.35, 1.14, 3.76], [3.07, 4.44, 10.79], [9.45, 1.93, 0.51], [7.47, 3.15, 8.61], [1.24, 9.38, 4.77], [4.42, 7.09, 5.93], [2.04, 3.96, 3.21], [6.63, 4.44, 0.31], [1.68, 2.14, 1.19], [1.94, 6.73, 5.59], [7.02, 7.79, 4.94], [9.33, 4.57, 1.21], [0.87, 2.93, 5.6], [10.08, 2.58, 3.14], [9.84, 0.02, 3.26], [5.07, 8.47, 8.34], [8.6, 5.62, 5.84], [3.68, 8.79, 4.2], [2.53, 4.77, 7.53], [4.33, 2.03, 0.49], [2.06, 7.04, 2.78], [2.67, 1.93, 8.98], [9.33, 7.61, 3.49], [0.31, 0.35, 6.91]], "Sn": [[6.84, 5.02, 9.04], [0.32, 9.15, 10.66], [10.26, 4.3, 5.88], [3.28, 3.41, 1.64], [6.12, 7.75, 6.8], [5.66, 9.02, 4.02], [0.09, 4.27, 2.61], [7.94, 3.14, 1.17], [2.05, 3.8, 9.21], [9.51, 9.84, 7.22], [4.76, 0.8, 6.36]], "Zr": [[10.38, 5.32, 10.26], [3.62, 6.47, 3.97], [8.16, 7.97, 10.14], [10.35, 1.1, 4.98], [2.44, 10.26, 3.35], [10.78, 1.05, 1.81], [5.91, 6.39, 1.19], [2.49, 6.41, 0.83], [2.7, 2.56, 4.67]]}}, "density": {"method": "The volume that VASP's r²SCAN+rVV10 gave after the learned potential's quench.", "known_error": "It was 4% from the measured density (root mean square) in 45 oxide glasses and dense films.", "g_per_cm3": 6.11}, "thermal_conductivity": {"method": "Calculated by the harmonic theory of Allen and Feldman, in r²SCAN+rVV10 without spin, by our plane-wave PAW DFT code. That relaxed the cell's atoms again at its volume, to 0.003 eV/Å, and found its force constants by perturbation theory, at 500 eV and Γ. They were interpolated to 4×4×4 wavevectors, with the long-ranged forces of the Born charges. A mode's diffusivity sums its couplings to the others by the heat flux, and we gave that sum's delta function a Gaussian's standard deviation of 1.1 meV, which is four spacings of the lower half of the modes. The modes have Bose–Einstein statistics, and the structure is frozen at every temperature. Anharmonicity, the long free paths of sound waves, any electrons' heat and a film's interfaces are left out.", "known_error": "It usually reads low, and it failed its check on films. For about 55 bulk oxide glasses at room temperature, it gave a median 0.8 of the measured value, and 0.65 to 1.1 for eight in ten. About a quarter of those were measured as diffusivities, which we multiplied by our own heat capacities. For 19 oxide and nitride films the median was 0.8 too, but that range was 0.5 to 1.6, and it predicted the changes between one laboratory's films no better than assuming none. In–Zn and In–Ga–Zn oxides read 0.45 to 0.75, and no oxide of Hf or Zr could be checked. Other temperatures are nearly unchecked, and the cold values can be much lower still, as Si₃N₄'s was at 100 K.", "at_300_k_w_per_m_k": 0.863, "along_x_y_and_z_at_300_k_w_per_m_k": [0.859, 0.883, 0.847], "by_temperature_w_per_m_k": {"100 K": 0.441, "150 K": 0.605, "200 K": 0.722, "250 K": 0.805, "300 K": 0.863, "400 K": 0.935, "500 K": 0.974, "600 K": 0.997}}, "dielectric_response": {"method": "Perturbation theory in r²SCAN+rVV10 by our DFT code, on a shifted 2×2×2 mesh, with the ions' part from the harmonic modes at Γ. One soft mode can dominate that part in a cell.", "known_error": "These weren't themselves checked against measurements. In 356 oxide cells both constants were a median 2% above those of a method in VASP, whose static constant erred by about 25% against measured oxides. That one was 1.6 to 1.8 times too high for five of nine films with much La or Zr, and only 0.4 to 0.6 of the four highest measured constants, those of Nb₂O₅, SrTa₂O₆, LaLuO₃ and a bismuth borate.", "electronic_dielectric_constant": 4.22, "static_dielectric_constant": 15.6, "mean_born_charges_e": {"Ga": 3.11, "In": 3.37, "O": -2.19, "Sn": 4.05, "Zr": 4.85}}, "notes_on_the_results": {"remarks": ["1 of the 6 melts showed Bragg peaks at first, and ended amorphous only when cooled again, faster."]}, "run_times": ["r²SCAN+rVV10 relaxation, perturbation theory with a field and Allen–Feldman sums in our DFT code (100 atoms): 638 s on 16 vCPUs (AMD EPYC)."]}